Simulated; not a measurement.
{"formula": "Rb4La3PuO8", "space_group": "R-3m", "property": "magnetic ordering temperature, exchange couplings and magnons", "method": {"name": "r²SCAN+U (U = 1 eV on Pu) fit to collinear orders' energies, with a classical Monte Carlo", "program": "The DFT code and UppASD 6.0.2", "known_error": "Our tests had too few crystals with such spins to give its error."}, "notes": ["These values belong to the calculated collinear order, which may well not be the real one, and another order would have others.", "The couplings are from the energies of collinear orders, with the relaxed crystal held. 6 runs were made, in cells of up to 32 atoms. The k-meshes have 18 to 25 points.", "The Curie–Weiss temperature is much rougher than an ordering temperature, and can have the wrong sign where couplings compete.", "With the same couplings, quantum spins S would have mean-field and Curie–Weiss temperatures (S + 1)/S times as large as these classical ones.", "With a U the couplings and magnons may still be too strong. Classical spins order too low, which can hide that in the temperature.", "The remaining notes are on the crystal's structure and ground state.", "With spin–orbit coupling a gap in r²SCAN+U is usually too narrow, so it needn't be nearer the real one than the gap without.", "r²SCAN+U can choose the wrong magnetic order, or give one to a crystal that really has none."], "caution": "Some of these results are doubtful; see the notes after them.", "values": {"curie_temperature_K": null}, "structure": {"cell": {"a": 7.423, "c": 19.59}, "sites": [["Rb", "3a", 0, 0, 0], ["Rb", "9e", 0.5, 0, 0], ["La", "9d", 0.5, 0, 0.5], ["Pu", "3b", 0, 0, 0.5], ["O", "6c", 0, 0, 0.2275], ["O", "18h", 0.1639, 0.8361, 0.5606]], "relaxed_in": "r²SCAN+U (U = 1 eV on Pu)", "starting_structure": "a calculated one from the Alexandria database"}, "ground_state": {"method": "r²SCAN+U", "program": "dft", "energy_above_hull_meV_per_atom": 0, "magnetic_order": "ferromagnetic", "kind_of_order_is_decided_in_this_method": false}, "notes_on_the_results": {"notes": ["Because of the f moments of Pu, none of the figures below is given as a value.", "They are fitted to E = −Σ J e·e over pairs of unit vectors, so a positive J favours parallel spins. There are 2 couplings, out to 7.8 Å, which take in those of longer bonds. Of the couplings, 1 is too small to tell from none, and taken as none. The fit misses the energies by 0.01 meV per spin, where those energies span 0.21 meV per spin. The spins are Pu 5.0 μB, by the orders' net moments. Spin–orbit coupling is left out, and the functional describes the f moments of Pu badly, so what follows may be far from the truth.", "The chief couplings in meV, each with the first atom's number of such neighbours: Pu–Pu +0.05 (6 at 7.42 Å).", "All of one atom's couplings add up to: Pu +0.31 meV.", "In the model this order is stable against every small turn, so no spiral, canting or other order lies lower.", "In a classical Monte Carlo (UppASD) it orders at 0.57 K, against 1.2 K in mean field. In one direction its order has next to no stiffness, since its layers or chains are hardly coupled or since couplings cancel, and a lone layer or chain of such spins never quite orders. So the Monte Carlo's figure is only an estimate: the temperature at which the order spreads across the finite sample that was simulated, or across one of its layers. Whether and where the real crystal orders would depend on its anisotropy and on quantum fluctuations, which are left out. The Curie–Weiss temperature is +1.2 K for these classical spins.", "Magnons, by UppASD's linear spin-wave theory without anisotropy: their band is 0.18 meV wide, and some spins twist almost freely, at least in one direction, so no stiffness is given for the long waves.", "The remaining notes are on the crystal's structure and ground state.", "The ground state's moments on plutonium are the spins alone, without the orbital moments that spin–orbit coupling brings. The real moments on plutonium, and their order, may be quite different, or they may vanish.", "The magnetic order is undecided, since the lowest states are too close to rank with confidence. The spins lie 7.4 Å or more apart and hardly couple, so they would be paramagnetic at all but the lowest temperatures."]}, "run_times": {"this_property": ["r²SCAN+U single point, 6 runs (32 atoms, spin-polarised): from 15 s to 39 s (both of those: 18 k-points) on 16 vCPUs, summing to 2.7 min.", "UppASD, classical Heisenberg Monte Carlo temperature scan with the model's ground state and spin waves (1 spin and 3 couplings per cell, supercells of some thousands of spins): 27 s on 16 vCPUs (Intel Xeon).", "Together these used 51 vCPU-minutes."]}}